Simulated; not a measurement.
{"formula": "Ti6FeRh", "space_group": "I4/mmm", "property": "magnetocrystalline anisotropy and orbital moments", "method": {"name": "r²SCAN with spin–orbit coupling, in the projected form, by second variation, summed by tetrahedra", "program": "dft", "known_error": "On 20 ferromagnetic metals in our tests, given their measured structures and orders, it had the measured easy direction for 16 and the anisotropy constant within a factor of two for 10, but another order can reverse its sign. r²SCAN has no unique form for spins that can tilt. On 60 random magnets with small cells, in the DFT code but with smearing, older PAW data and coarser k-meshes, the spin–orbit part in its multicollinear form, which we trust less, differed from the projected form's by a median of 21%, and had the other sign for 6. In the projected form, second variation came within 10% of self-consistent runs for 56 of the 58 of those that had both."}, "notes": ["The anisotropy is for 0 K, and includes the dipolar energy. We haven't tested the orbital moments against measurements.", "An element's sites are numbered as they come in the structure.", "The remaining notes are on the crystal's structure and ground state.", "r²SCAN puts the magnetic metals Cr, Fe and Co too low in energy beside many of their compounds, so one that has been made can seem unstable, most of all where that element is among its competing phases.", "r²SCAN can give a metal moments that are too large, or that the real one lacks, and can choose the wrong order."], "structure": {"cell": {"a": 4.319, "c": 13.376}, "sites": [["Ti", "4e", 0, 0, 0.2475], ["Ti", "8g", 0, 0.5, 0.1125], ["Fe", "2a", 0, 0, 0], ["Rh", "2b", 0, 0, 0.5]], "relaxed_in": "r²SCAN", "starting_structure": "a calculated one from the Alexandria database"}, "values": {"anisotropy_constant_MJ_per_m3": -0.12, "anisotropy_energy_meV_per_magnetic_atom": -0.094, "easy_plane_at_right_angles_to": "c", "direction_is_clear_of_the_k_point_error": true, "spin_magnetisation_T": 0.06, "orbital_moments_μB": {"spins along c": {"Ti2": -0.01, "Fe": 0.025, "Rh": 0.015}, "spins along a": {"Ti2": -0.009, "Fe": 0.025, "Rh": 0.017}}}, "ground_state": {"method": "r²SCAN", "program": "dft", "energy_above_hull_meV_per_atom": 68, "magnetic_order": "ferrimagnetic"}, "notes_on_the_results": {"notes": ["Spin–orbit coupling is added to the collinear state by second variation. In r²SCAN the spin moments within atomic spheres are Ti1 0.04, Ti2 0.40, Fe −1.68, Rh −0.21 μB. The magnetic atoms are taken to be those of Fe.", "The spins lie in the plane at right angles to c. Along c they cost 0.094 meV per magnetic atom more, so K = −0.121 MJ/m³, to within about 0.008 from the k-points and how they are summed.", "In meV per magnetic atom, the energy along a less that along c is made of −0.074 from spin–orbit coupling in second variation with smearing, −0.011 from removing the smearing and −0.009 from the dipolar fields between the atoms (without a sample's shape). Half the change in each element's spin–orbit energy is Ti +0.026, Fe +0.001, Rh −0.101. That splits what two elements cause together equally between them, and would add up to the first part if second order were exact.", "Orbital moments are means over a site's atoms, projected on orthogonalised (Löwdin) atomic orbitals, in second variation, and positive where parallel to the atom's spin.", "The anisotropy field 2|K|/M would be 5.0 T, but no field, magnetic hardness or energy product is given as a value where μ₀M is under 0.2 T.", "The dipolar part is summed over the spin density of the run without spin–orbit coupling. It leaves out each atom's field on itself, taking an atom to be all the points that lie nearest to it.", "In its projected form, r²SCAN sees the spin density only along the direction that is being tested, so a tilt of the spins away from that direction has no exchange field.", "The finest k-mesh has 3,456 points. The directions' energies are summed on it by tetrahedra, which have no smearing but converge more slowly with the k-mesh. The density, the spin and orbital moments and the elements' shares have a Gaussian smearing of 0.1 eV. The PAW data and the cutoff, of 561 eV, are the defaults of the DFT code."]}, "run_times": {"this_property": ["r²SCAN single point (8 atoms, 432 k-points, spin-polarised): 26 s on 4 vCPUs (Intel Xeon).", "NumPy and SciPy, dipolar sum over the spin density: 4 s on 4 vCPUs (Intel Xeon).", "r²SCAN single point with force-theorem magnetic anisotropy, continued from the converged state (8 atoms, 432 k-points, 3,456-point k-mesh for the non-self-consistent bands, spin-polarised): 2.7 min on 4 vCPUs (Intel Xeon).", "Together these used 13 vCPU-minutes."]}}